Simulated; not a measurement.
{"formula": "Ga2TeSe4", "space_group": "I4/m", "property": "spin–orbit splittings at the band edges", "method": {"name": "r²SCAN with spin–orbit coupling", "program": "dft", "known_error": "In our tests on 11 semiconductors with no atom heavier than tellurium, r²SCAN's split-off energies were typically 5% under the measured ones (in Carrier and Wei, arXiv:cond-mat/0403409), while its gaps are usually too narrow, and its spin splittings have had only one test against measurement (Sakano et al., arXiv:1205.3005)."}, "notes": ["The bands, and so the gap, were made self-consistent with spin–orbit coupling, with no atom moved.", "The crystal has an inversion, which with time reversal keeps every level twofold, so no band's spins are split.", "Coordinates of k are in the reciprocal axes of the conventional cell.", "The remaining notes are on the crystal's structure and ground state.", "The gap in r²SCAN+rVV10 is typically 20 to 30% too narrow, by our tests."], "structure": {"cell": {"a": 7.509, "c": 6.402}, "sites": [["Ga", "4d", 0, 0.5, 0.25], ["Te", "2a", 0, 0, 0], ["Se", "8h", 0.1769, 0.3329, 0]], "relaxed_in": "r²SCAN+rVV10", "starting_structure": "a calculated one, made by putting other elements into a structure from the Materials Project or the Crystallography Open Database and relaxing it with the learned potential PET-OMat"}, "values": {"r²SCAN_gap_without_the_coupling_eV": 1.75, "r²SCAN_gap_with_the_coupling_eV": 1.76, "valence_top_at": "near k = (0, 0, 0.5)", "conduction_bottom_at": "near k = (0.28, 0.16, 0)", "valence_spin_splitting_meV": 0, "valence_spin_splitting_coefficient_α_eV_Å": 0, "conduction_spin_splitting_meV": 0, "conduction_spin_splitting_coefficient_α_eV_Å": 0}, "ground_state": {"method": "r²SCAN+rVV10", "program": "dft", "energy_above_hull_meV_per_atom": 0, "magnetic_order": "none"}, "notes_on_the_results": {"notes": ["Without the coupling, neither edge is a threefold level that lies clear of the other bands, so no split-off energy is given."]}, "run_times": {"this_property": ["r²SCAN single point, 2 runs (7 atoms): 6 s (45 k-points) and 11 s (6×6×6 k-mesh) on 4 vCPUs (AMD EPYC).", "r²SCAN single point with band energies, 3 runs (7 atoms, 45 k-points): from 6 s to 9 s (both of those: bands at 45 k-points) on 4 vCPUs (AMD EPYC), summing to 24 s.", "r²SCAN+SOC single point with band energies (7 atoms, 45 k-points, with a search for the band edges over many further k-points): 21 s on 16 vCPUs (AMD EPYC).", "Together these used 8.3 vCPU-minutes."]}}